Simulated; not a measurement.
{"fragment": "CH2", "formula": "CH2", "covered_by": "PF3*, 4 in the cell, or 3.6 a nm²", "face": "Mo(110)", "about": "Part of a network of reactions for the thermal atomic layer deposition of Mo on itself. The slab was cut from the crystal at rev-vdW-DF2's lattice (a = 3.149 Å), and is 6.7 Å thick, with its lowest 50% of atoms held. In rev-vdW-DF2's tests of this slab with Cl, CO and an adatom, a finer k-mesh than the energies' moved an energy of adsorption by up to 0.03 eV (1.5%), a wider cell (where the site was the same) by 0.02 eV (0.8%), and more held layers by 0.02 eV (0.9%), where the percentages are of those energies' mean size. ", "method": "Plane-wave PAW DFT in our DFT code. rev-vdW-DF2 made the structures and vibrations, from starts that learned potentials proposed, and r²SCAN+rVV10, optB88-vdW and RPBE are single points on those structures. optB88-vdW is close kin to rev-vdW-DF2, so their agreement shows little. RPBE has no dispersion, so it binds large fragments too weakly, to the slab and to each other. A star marks what is adsorbed. Energies are electronic, with no zero-point energy unless they say so. PET-MAD ran with D3 dispersion. The slab is Mo64, with its lowest 32 atoms held, in a cell of 1.12 nm² by 22.5 Å, with a dipole correction. Its k-mesh is 2×2 shifted for structures and 3×3 for energies, which are extrapolated from a Gaussian smearing of 0.2 eV. Each energy had a search for lower electronic states. rev-vdW-DF2's also tested for a magnet, and the other methods have spin only where it found one. In a bond or a structure the slab's atoms are marked (s) and the layer's (l), and z is from the slab's highest atom under the layer alone. Atoms count as bonded within 1.22 times the sum of their covalent radii plus 0.1 Å, and hollows of different stacking aren't told apart. Wavenumbers are with the slab held still, so by the reduced mass the stretch of a bond to one of its atoms is too low, by up to about half where that atom is much the lighter. The layer is held still too, so the stretch of a heavy atom's bond to one of its light atoms can be several times too low. The layer's copies are spectators, and whatever the equation names is added to them. Every structure has that same count, which stay whole on the slab but are arranged anew, and its energy is taken against the layer alone, as its own search arranged it, which needn't be the lowest way. What is added can squeeze the spectators into the rest of a small cell, which can cost more than on a wide face at this coverage. Only a metal atom that is added, bare or in a complex, may bond to spectators, and not if one of its ligands is their like. Any other bond to one counts as another species, and so as another step. Whether such a layer would form, or last at a process's temperature, isn't tested here.", "the_layer_alone_in_rev-vdW-DF2": {"copies_by_their_bonds": {"P to 2 Mo": 4}}, "known_errors": ["Against 9 binding energies of H, O and small molecules on Ru, Rh and Ir, derived from measurements, the mean absolute error was 0.33 eV (29% of the mean size) in rev-vdW-DF2, 0.49 (43%) in r²SCAN+rVV10, 0.33 (29%) in optB88-vdW and 0.29 (25%) in RPBE. In rev-vdW-DF2, all of them were too strong. RPBE's error is mostly that of NH₃ and two alkanes, which it binds too weakly or not at all. In rev-vdW-DF2, 7 differences between them of over 0.2 eV (0.61 on average) were 25% off, and 100% had the right sign. So rev-vdW-DF2 missed our pass mark (0.2 eV and 25%, with differences under 50% off and 85% right in sign). Trends between faces are barely tested. No measured case had a halogen, a precursor or a large ligand, or was on Mo or a compound.", "That check is of clean faces. Among spectators only two values were checked, water's binding among O on Ru and CO's barrier to burning among O on Rh (with 0.44 of a layer, against the measured 0.5), and the mean absolute error was 0.18 eV (20% of the mean size) in rev-vdW-DF2, 0.33 (37%) in r²SCAN+rVV10, 0.18 (21%) in optB88-vdW and 0.27 (30%) in RPBE. These are too few for a pass.", "A lower arrangement may exist. A fragment that is no step's reactant has seldom had such a start.", "Of 161 random states and tops on covered faces, a search twice as long from another seed found one lower by over 0.1 eV for 29 (18%), by 1.12 eV at most, and only a higher one for 25. It found one for 1 of the 2 that had none.", "In 14 random cases with no spin in the narrower cells, VASP's r²SCAN+rVV10 gave the saddles' heights over their two ends within 0.008 eV of this program's on average (1.0% of their mean size), and 0.04 eV at worst."], "search": "The learned potential PET-MAD relaxed 72 starts, and then 32 changes to the lowest. Some were set aside, as it bonded to a spectator (5 starts); a spectator broke up (1 start). Another learned potential relaxed the lowest again. DFT relaxed 5 of the proposed structures.", "reaction": "CH4(g) → CH2* + H2(g)", "its_energy_eV": {"covered": {"rev-vdW-DF2": 0.15, "r²SCAN+rVV10": 0.22, "optB88-vdW": 0.19, "RPBE": 0.52, "range": "0.37 eV, 137% of their mean size (0.07 eV without RPBE)", "signs": "agree"}, "clean": {"rev-vdW-DF2": 0.24, "r²SCAN+rVV10": 0.19, "optB88-vdW": 0.3, "RPBE": 0.71}}, "rise_from_the_clean_face_eV": {"rev-vdW-DF2": -0.09, "r²SCAN+rVV10": 0.03, "optB88-vdW": -0.12, "RPBE": -0.19, "range": "0.22 eV, 205% of their mean size (0.15 eV without RPBE)", "signs": "too near zero to tell"}, "in_rev-vdW-DF2": {"bonded": "C to 3 Mo; H to 1 Mo", "bonded_on_the_clean_face": "C to 3 Mo; H to 1 Mo", "bonds_to_the_slab_Å": {"C1–Mo(s)": [2.18, 2.19, 2.32], "H2–Mo(s)": [2.02]}, "own_bonds_Å": {"C1–H2": 1.16, "C1–H3": 1.11}, "bader_charge_e": -0.72, "bader_charges_e": {"C1": -0.83, "H2": 0.0, "H3": 0.1}, "work_function_eV": {"the_layer_alone": 5.43, "with_it": 5.53}, "wavenumbers_cm-1": "150 295 350 474 560 649 1390 2408 2942", "to_the_nearest_spectators_Å": ["H2–F(l) 2.86", "H3–F(l) 2.89", "H3–F(l) 2.90"], "structure_Å": "C1 0.00 0.00 1.42; H2 -0.97 -0.45 1.86; H3 0.49 0.31 2.36; Mo(s) -1.23 -1.07 -0.04; Mo(s) 1.47 -1.09 0.00; Mo(s) 0.59 1.52 -0.03; F(l) -2.35 -2.57 3.20; F(l) 3.31 0.94 2.60; F(l) -0.19 2.98 3.27"}, "run_times": ["a search for a fragment's layers with the learned potential PET-MAD (100 atoms): 1,724 s on 16 vCPUs (AMD EPYC).", "anneals by molecular dynamics, and relaxations with a learned potential, and not DFT (80 atoms): 136 s on one shared H100.", "relaxations with a learned potential, and not DFT, 2 runs (80 to 83 atoms): 2 s each on one shared H100.", "rev-vdW-DF2 relaxation of a slab in our DFT code, 9 runs (80 to 83 atoms): 126 to 555 s each on 16 vCPUs (AMD EPYC, Intel Xeon).", "rev-vdW-DF2 single point on a slab in our DFT code, with a search for lower electronic states, 3 runs (80 to 83 atoms): 33 to 407 s each on 16 vCPUs (AMD EPYC).", "a search for a fragment's poses with the learned potential PET-MAD (67 atoms): 75 s on 16 vCPUs (AMD EPYC).", "a search for a fragment's poses among spectators with the learned potential PET-MAD (83 atoms): 306 s on 16 vCPUs (Intel Xeon).", "r²SCAN+rVV10 single point on a slab in our DFT code, with a search for lower electronic states, 2 runs (80 to 83 atoms): 118 to 133 s each on 16 vCPUs (AMD EPYC).", "optB88-vdW single point on a slab in our DFT code, with a search for lower electronic states, 2 runs (80 to 83 atoms): 39 to 54 s each on 16 vCPUs (AMD EPYC).", "RPBE single point on a slab in our DFT code, with a search for lower electronic states, 2 runs (80 to 83 atoms): 34 to 58 s each on 16 vCPUs (AMD EPYC).", "rev-vdW-DF2 force constants of an adsorbate by finite differences in our DFT code (83 atoms): 363 s on 16 vCPUs (AMD EPYC)."]}